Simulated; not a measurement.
{"formula": "NaCaFeAmO6", "space_group": "F-43m", "property": "lattice thermal conductivity", "of": {"temperature_K": 300}, "method": {"name": "harmonic phonons by finite displacements in r²SCAN+U", "program": "Our DFT code for the forces and phonopy 4.13 for the interpolation, with our own scripts for the force constants and sums", "known_error": "In our tests of r²SCAN, 11 of 136 crystals with a measured structure had an imaginary mode, and in 7 crystals whose lowest mode was at 20i to 73i cm⁻¹, VASP's lay within 9 cm⁻¹ of it."}, "notes": ["Its magnetic state has less symmetry than its space group, as has any distortion that comes with it, which can split modes, and where it makes two kinds of one named point, the softer is listed.", "The vibrations are calculated without spin–orbit coupling, which can shift them with such heavy atoms.", "We haven't tested the vibrations of any compound of Np, Pu, Am or Cm against measurement.", "The remaining notes are on the crystal's structure and ground state.", "Nearly all the compounds of Am from which the hull is built are copies of like elements' compounds, so a missing competing phase is likelier than usual.", "A partly filled 5f shell has several states in r²SCAN, and a calculation can end in one that is up to 0.1 eV per atom above the lowest, with another gap and another ranking of the magnetic orders. In our tests against measurement, r²SCAN bound trivalent americium too weakly, by about 0.8 eV for each Am atom, and tetravalent by 0.4. So it can make americium divalent where it really isn't.", "The ground state's moments on americium are the spins alone, without the orbital moments that spin–orbit coupling brings. In trivalent americium, the usual kind, the orbital moment cancels the spin, so americium may really have no moment.", "r²SCAN puts the filled 5f levels of americium too high and the empty ones too low, so the real gap may be much wider than r²SCAN's, as it was by 1.5 to 2 eV in our tests of three dioxides.", "The ground state's two gaps alone don't show whether spin–orbit coupling has inverted the bands.", "With spin–orbit coupling a gap in r²SCAN+U is usually too narrow, unless the bands are inverted, so it needn't be nearer the real one than the gap without.", "r²SCAN+U can choose the wrong magnetic order, or give one to a crystal that really has none."], "caution": "Some of these results are doubtful; see the notes after them.", "values": {"conductivity_W_per_m_K": null}, "structure": {"cell": {"a": 8}, "sites": [["Na", "4a", 0, 0, 0], ["Ca", "4b", 0.5, 0.5, 0.5], ["Fe", "4c", 0.25, 0.25, 0.25], ["Am", "4d", 0.75, 0.75, 0.75], ["O", "24g", 0.0061, 0.25, 0.25]], "relaxed_in": "r²SCAN+U (U = 2.5 eV on Fe)", "starting_structure": "a guess, made by putting other elements into another crystal's structure, with its cell estimated from like compounds, by learned potentials and a fit to DFT's volumes"}, "ground_state": {"method": "r²SCAN+U", "program": "our DFT code", "energy_above_hull_meV_per_atom": 136, "magnetic_order": "ferromagnetic"}, "notes_on_the_results": {"notes": ["No conductivity was calculated, since the Boltzmann equation needs every phonon to be real.", "There are imaginary modes at 4 of the 4 wavevectors that were calculated. The lowest calculated mode is 195i cm⁻¹ at Γ. It has 99% of its kinetic energy on O. O moves furthest. So the crystal would distort at 0 K, unless zero-point motion prevents it. Heat can make such a structure stable, which harmonic phonons can't show.", "The remaining notes are on the crystal's structure and ground state.", "A distortion to a lower symmetry strains the crystal by up to 0.7% and shifts atoms by up to 0.04 Å, which is averaged out in the structure that is given."]}, "run_times": {"this_property": ["Our DFT code, r²SCAN+U single point (10 atoms, 8×8×8 k-mesh, spin-polarised): 2.1 min on 4 vCPUs (Intel Xeon).", "Our DFT code, r²SCAN+U single point, 46 runs (spin-polarised): from 94 s (10 atoms, 8×8×8 k-mesh) to 9.8 min (20 atoms, 256 k-points) on 16 vCPUs, summing to 3.9 h.", "Our DFT code, PBEsol+U single point, 10 runs (10 atoms, spin-polarised): from 12 s (75 k-points, light settings) to 73 s (8×8×8 k-mesh) on 4 vCPUs (Intel Xeon), summing to 3.9 min.", "Our DFT code, PBEsol+U search for the lowest filling of the orbitals, 2 runs (10 atoms, 3×3×3 k-mesh, spin-polarised, light settings): 8 s to 3.6 min each on 4 vCPUs (Intel Xeon).", "Our DFT code, PBEsol+U relaxation, 2 runs (10 atoms, spin-polarised, 8 steps): 2.6 min (5×5×5 k-mesh) and 3.8 min (6×6×6 k-mesh) on 4 vCPUs (Intel Xeon).", "Our DFT code, PBEsol+U relaxation, 2 runs (10 atoms, spin-polarised): 53 s (9×9×9 k-mesh, 2 steps) and 84 s (8×8×8 k-mesh, 5 steps) on 16 vCPUs (Intel Xeon).", "Our DFT code, PBEsol+U single point with band energies (10 atoms, 9×9×9 k-mesh, bands at 108 k-points, spin-polarised): 41 s on 16 vCPUs (Intel Xeon).", "Our DFT code, PBEsol+U single point with band energies (10 atoms, 9×9×9 k-mesh, bands at 12 k-points, spin-polarised): 86 s on 4 vCPUs (Intel Xeon).", "phonopy, phonon spectrum and thermal properties from given force constants (10 atoms): 2 s on 4 vCPUs (AMD EPYC).", "phonopy, phonon density of states from given force constants (10 atoms): 1 s on 4 vCPUs (AMD EPYC).", "Together these used 65 vCPU-hours."]}}